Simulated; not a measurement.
{"formula": "Na2Cu2USe4", "space_group": "C2/m", "property": "effective masses", "method": {"name": "r²SCAN without spin–orbit coupling or phonons, as the bare bands' conductivity masses, averaged over each edge's carriers at 300 K", "program": "The DFT code and BoltzTraP2 26.3.1"}, "notes": ["A carrier's mass is the harmonic mean over directions.", "The distance to the next band is the least at one k-point, among the states within 0.1 eV of the edge.", "The moments are held in their order, which a real crystal may have lost at 300 K. Another order, even of nearly the same energy, can halve or double a heavy mass.", "Values are capped at 50 mₑ. A heavier mass is only rough, and the interpolation's noise can make it far too light.", "In reality an actinide's 5f bands are much changed by spin–orbit coupling and by correlation, which are left out, so the figures for any edge that is made of them are only a rough guide.", "The remaining notes are on the crystal's structure and ground state.", "A partly filled 5f shell has several states in r²SCAN, and a calculation can end in one that is up to 0.1 eV per atom above the lowest, with another gap and another ranking of the magnetic orders.", "The ground state's moments on uranium are the spins alone, without the orbital moments that spin–orbit coupling brings. The real moments on uranium, and their order, may be quite different, or they may vanish.", "r²SCAN puts the filled 5f levels of uranium too high and the empty ones too low, so the real gap may be much wider than r²SCAN's.", "r²SCAN can choose the wrong magnetic order, or give one to a crystal that really has none."], "caution": "Some of these results are doubtful; see the notes after them.", "values": {"electron_mass_mₑ": 8.5, "electron_masses_by_direction_mₑ": {"along b": 3.6, "at 3° from a": 14, "at 3° from the normal to the ab plane": "over 50"}, "electron_density_of_states_mass_mₑ": 8.3, "effective_density_of_conduction_states_at_300_K_per_cm3": 6e+20, "distance_to_the_next_conduction_band_of_its_spin_eV": 0.16, "hole_mass_mₑ": 1.4, "hole_masses_by_direction_mₑ": {"along b": 0.45, "at 8° from c": "over 50", "at 8° from the normal to the bc plane": "over 50"}, "hole_density_of_states_mass_mₑ": 5.1, "effective_density_of_valence_states_at_300_K_per_cm3": 2.9e+20, "distance_to_the_next_valence_band_of_its_spin_eV": 0.34}, "structure": {"cell": {"a": 14.559, "b": 4.025, "c": 7.553, "beta": 113.47}, "sites": [["Na", "4i", 0.1326, 0, 0.5678], ["Cu", "4i", 0.3138, 0, 0.0059], ["U", "2a", 0, 0, 0], ["Se", "4i", 0.2106, 0, 0.2045], ["Se", "4i", 0.4845, 0, 0.2539]], "relaxed_in": "r²SCAN", "starting_structure": "a calculated one, made by putting other elements into a structure from the Materials Project or the Crystallography Open Database and relaxing it with the learned potential PET-OMat"}, "ground_state": {"method": "r²SCAN", "program": "dft", "energy_above_hull_meV_per_atom": 3, "magnetic_order": "antiferromagnetic"}, "notes_on_the_results": {"notes": ["Electrons: 3.63 mₑ along b, 13.8 at 3° from a and 150 at 3° from the normal to the ab plane, with a harmonic mean of 8.47. Their density-of-states mass, with all bands and valleys, is 8.27 mₑ. At the edge's own wavevector, the next band of its spin lies 0.24 eV higher. Among the states within 0.1 eV of the edge, that vertical distance falls to about 0.16 eV.", "Holes: 0.45 mₑ along b, 1600 at 8° from c and 3700 at 8° from the normal to the bc plane, with a harmonic mean of 1.36. Their density-of-states mass, with all bands and valleys, is 5.08 mₑ. At the edge's own wavevector, the next band of its spin lies 0.40 eV lower. Among the states within 0.1 eV of the edge, that vertical distance falls to about 0.34 eV.", "HSE06 puts a band edge in another valley, so the masses may differ from these.", "The gap of these bands, 0.49 eV, is well under HSE06's, 1.74, so their edges may be other states than the real ones, or have other shapes.", "The magnetic cell is twice as large as the crystal's primitive cell. That folds the bands, so the next band can be the same one, brought from another wavevector."], "on_the_method": {"known_error": "We have no test on magnets or on bands as narrow as its electrons', whose masses depend strongly on the functional, and whose real carriers often hop as small polarons."}}, "run_times": {"this_property": ["r²SCAN single point with band energies, 6 runs (18 atoms, 120 k-points, spin-polarised): from 40 s (bands at 1 k-point) to 3.9 min (bands at 320 k-points) on 16 vCPUs, summing to 12 min.", "BoltzTraP2, band interpolation and Boltzmann transport (18 atoms, 12 bands, 503 irreducible k-points): 6 s on 4 vCPUs (Intel Xeon).", "Together these used 3.3 vCPU-hours."]}}